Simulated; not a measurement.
{"formula": "Ba2MgBiSb", "space_group": "Cmc2_1", "property": "electric field gradients and quadrupole couplings", "method": {"name": "r²SCAN+rVV10", "program": "dft", "known_error": "In our tests on 74 crystals, 83 quadrupole couplings of various elements lay typically 10% from the measured ones, and within 25% four times in five, though small ones can be far off."}, "notes": ["The gradients are for atoms at rest. Vzz is the tensor's principal value of largest size. A coupling is the size of eQVzz/h, for the isotope's tabulated quadrupole moment Q (Stone, IAEA, INDC(NDS)-0833, 2021, and for Bi arXiv:2503.19488). A site's number counts its element's sites in the structure's order. The gradients are calculated with harder PAW data than usual, which can change the gradients at elements other than Bi by about a tenth.", "Spin–orbit coupling is left out, which can move the gradients at and beside Bi and Sb. In our tests it moved some heavy elements' by next to nothing, and Bi's in Bi₂Se₃ by over half.", "The remaining notes are on the crystal's structure and ground state.", "The ground state's two gaps alone don't show whether spin–orbit coupling has inverted the bands.", "Without spin–orbit coupling, the gap in r²SCAN+rVV10 of a compound of Pb, Bi or Po can be far wider than the real one, as it is in PbTe and Bi₂Te₃.", "With spin–orbit coupling a gap in r²SCAN+rVV10 is usually too narrow, unless the bands are inverted, so it needn't be nearer the real one than the gap without."], "caution": "Some of these results are doubtful; see the notes after them.", "values": {"sites": {"Ba1": {"Vzz_1e21_V_per_m2": 6.9, "asymmetry": 0.08, "isotope": "137Ba", "quadrupole_coupling_size_MHz": 39.4, "highest_NQR_line_MHz": 19.7}, "Ba2": {"Vzz_1e21_V_per_m2": 8.05, "asymmetry": 0.35, "isotope": "137Ba", "quadrupole_coupling_size_MHz": 45.9, "highest_NQR_line_MHz": 23.4}, "Mg": {"Vzz_1e21_V_per_m2": -0.63, "asymmetry": 0.84, "isotope": "25Mg", "quadrupole_coupling_size_MHz": 3.03, "highest_NQR_line_MHz": 0.823}, "Bi": {"Vzz_1e21_V_per_m2": -22.8, "asymmetry": 0.26, "Vzz_axis": "at 83° to its shortest bond (to Mg)", "isotope": "209Bi", "quadrupole_coupling_size_MHz": 232, "highest_NQR_line_MHz": 38.5}, "Sb": {"Vzz_1e21_V_per_m2": 13.0, "asymmetry": 0.85, "isotope": "121Sb", "quadrupole_coupling_size_MHz": 171, "highest_NQR_line_MHz": 46.4}}}, "structure": {"cell": {"a": 4.957, "b": 18.597, "c": 8.423}, "sites": [["Ba", "4a", 0, 0.033, 0], ["Ba", "4a", 0, 0.2022, 0.3171], ["Mg", "4a", 0, 0.4085, 0.145], ["Bi", "4a", 0, 0.1693, 0.7258], ["Sb", "4a", 0, 0.44, 0.7946]], "relaxed_in": "r²SCAN+rVV10", "starting_structure": "a calculated one from the Open Quantum Materials Database"}, "ground_state": {"method": "r²SCAN+rVV10", "program": "dft", "energy_above_hull_meV_per_atom": 5, "magnetic_order": "none"}, "notes_on_the_results": {"notes": ["By Löwdin's projections, Bi's p orbital along the axis of Vzz holds 1.43 electrons, and the two across it 1.42 each on average. These counts move charge from anions to cations, so they compare only between sites with like neighbours, and to about 0.03 electron. In our tests an imbalance of under 0.2 electron followed the gradient poorly.", "Where the asymmetry is near 1, Vzz's sign and axis say little."]}, "run_times": {"this_property": ["r²SCAN+rVV10 single point with electric field gradients (10 atoms, 144 k-points, 800 eV cutoff): 2.2 min on 4 vCPUs (AMD EPYC).", "r²SCAN+rVV10 single point (10 atoms, 144 k-points): 58 s on 4 vCPUs (AMD EPYC).", "Together these used 13 vCPU-minutes."]}}